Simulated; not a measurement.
{"material": "amorphous Si₅₄Al₂₂B₁₇P₇ oxide", "family": "silicate glasses and oxynitrides", "design": {"base": "Si", "second": "Al", "second_percent": 22, "third": "P", "third_percent": 7, "fourth": "B", "fourth_percent": 17, "nitrogen": 0}, "nominal_atomic_percent": {"Al": 7.75, "B": 5.99, "O": 64.79, "P": 2.46, "Si": 19.01}, "method": "One cell of this glass, which learned potentials quenched from the melt and DFT then relaxed. One cell's values scatter about the glass's. Springs kept the hot anions from pairing. So fast a quench leaves more disorder than a real glass has, and the composition may really crystallise or unmix. VASP then calculated the cells in r²SCAN+rVV10 at one k-point, without spin. A cell counts as relaxed if no force is over 0.15 eV/Å. A learned potential proposes how the ions follow a strain or a field, and directions in which it slides are pinned. That can leave one cell's modulus a fifth too high. The moduli are Voigt's averages, an upper bound. Neighbours are counted within 1.32 times the cation's usual distance to its three nearest anions, and their means are over the cations. The mean bond length averages each kind of bond's median. The formation energy is from the elements' crystals and molecules, whose runs had their own cutoff and k-meshes, with no correction. The electrons' responses are plain r²SCAN's. The spectrum is of independent electrons on a finer mesh, with the empty bands raised by HSE06's shift. Tauc's line is fitted where α is 30,000 to 200,000 per cm, and no gap is given where it ends well below the cells' lowest transitions. The index is at 633 nm, from ε∞ in a finite field, with that spectrum's dispersion.", "check_against_measurements": {"summary": "Against measurements on dense films and bulk glasses of oxides and oxynitrides, this method's mean error, and its root-mean-square error in a change, were: density 1% low and 5% (45 cases); Young's modulus 18% low and 21% (29 cases); index 1% high and 3% (34 cases); dielectric constant κ 3% low and 37% (76 cases); Tauc gap 13% low and 23% (31 cases, and 1 with no value). Over amorphous materials of all sorts, they were 1% high and 2% for 50 bond lengths, and 1% high and 13% for 53 coordination numbers. No formation energy or thermal conductivity was compared.", "properties": {"density": {"bar": "met", "least_change_taken_as_resolved": "12%"}, "Young's modulus": {"bar": "missed, with an error in a change of 21% (23% among films), against a bar of 11% and 64% for predicting no change", "least_change_taken_as_resolved": "26%"}, "refractive index": {"bar": "missed, with an error in a change of 4.1% among films, against a bar of 3.5% and 19% for predicting no change", "least_change_taken_as_resolved": "7%"}, "dielectric constant κ": {"bar": "missed, with an error in a change of 37% (45% among films), against a bar of 15% and 90% for predicting no change", "least_change_taken_as_resolved": "57%"}, "Tauc gap": {"bar": "missed, with an error in a change of 23%, against a bar of 9% and 39% for predicting no change", "least_change_taken_as_resolved": "26%"}, "mean bond length": {"bar": "missed, with an error in a change of 2.7% among films, against a bar of 2% and 22% for predicting no change", "least_change_taken_as_resolved": "4%"}, "mean coordination number": {"bar": "missed, with an error in a change of 13% (15% among films), against a bar of 10% and 69% for predicting no change", "least_change_taken_as_resolved": "17%"}}}, "atoms_in_the_cell": {"Al": 7, "B": 6, "O": 65, "P": 3, "Si": 19}, "density_g_per_cm3": 2.212, "youngs_modulus_gpa": 61.311, "mean_coordination": 3.857, "mean_bond_length_angstrom": 1.602, "formation_energy_ev_per_atom": -2.869, "bulk_modulus_gpa": 33.779, "shear_modulus_gpa": 25.6, "failures": [], "structure_from_the_learned_potential": {"cubic_cell_side_angstrom": 11.267, "positions_angstrom": {"Al": [[8.319, 1.547, 9.796], [1.569, 6.207, 6.144], [7.677, 8.325, 3.775], [9.859, 6.046, 3.442], [3.428, 10.83, 8.259], [1.084, 9.231, 6.712], [6.211, 3.19, 5.69]], "B": [[2.322, 6.656, 3.691], [8.289, 4.412, 8.88], [9.812, 10.594, 10.561], [4.465, 3.473, 9.105], [8.052, 1.737, 3.985], [0.642, 5.964, 10.467]], "O": [[6.193, 2.72, 7.36], [5.255, 2.402, 9.546], [1.465, 11.179, 0.767], [9.234, 1.052, 4.149], [4.783, 7.308, 6.693], [4.637, 9.402, 5.086], [0.139, 9.4, 8.242], [6.044, 7.307, 4.398], [7.37, 2.139, 5.057], [0.537, 4.016, 1.464], [10.72, 6.629, 2.07], [10.213, 6.819, 4.977], [1.991, 7.816, 6.612], [6.696, 8.723, 7.769], [9.251, 5.127, 8.075], [2.995, 3.85, 0.819], [0.191, 5.887, 7.297], [1.392, 2.212, 10.827], [2.108, 10.79, 6.886], [0.262, 2.283, 3.458], [8.032, 6.481, 3.448], [9.626, 9.267, 9.953], [7.845, 4.079, 1.203], [3.521, 7.041, 4.29], [6.085, 5.791, 0.194], [11.03, 9.282, 5.589], [3.904, 2.465, 2.92], [2.702, 0.787, 4.616], [6.52, 4.824, 5.237], [5.397, 7.135, 9.289], [10.782, 6.32, 9.697], [7.725, 1.615, 0.129], [4.138, 9.281, 8.372], [2.662, 4.856, 6.399], [3.656, 1.315, 0.556], [11.229, 11.005, 2.952], [8.313, 8.509, 5.599], [1.371, 6.064, 4.411], [4.292, 2.801, 5.493], [2.636, 0.164, 9.645], [5.872, 5.169, 2.717], [1.103, 6.885, 0.036], [7.188, 5.157, 9.156], [0.193, 0.609, 5.43], [5.456, 3.275, 0.969], [1.145, 4.724, 10.294], [4.608, 4.71, 9.581], [6.692, 9.728, 3.476], [7.026, 0.814, 8.778], [6.834, 10.625, 5.961], [9.637, 7.599, 8.014], [9.607, 0.379, 9.783], [2.175, 6.926, 2.368], [7.526, 1.967, 2.743], [10.182, 10.558, 0.58], [8.568, 3.165, 9.182], [9.352, 8.778, 3.432], [1.906, 2.246, 6.563], [3.573, 3.173, 8.147], [4.733, 0.67, 7.728], [0.71, 8.902, 1.637], [5.238, 0.592, 4.259], [9.819, 2.408, 1.516], [9.903, 4.328, 3.379], [8.984, 9.935, 7.606]], "P": [[5.811, 1.58, 8.311], [9.955, 9.099, 8.469], [10.343, 6.165, 8.233]], "Si": [[1.702, 0.804, 5.886], [4.018, 1.625, 4.26], [5.848, 5.715, 9.87], [6.323, 4.601, 1.268], [4.011, 2.692, 1.314], [7.645, 9.479, 6.741], [1.502, 3.677, 0.226], [0.25, 10.413, 1.492], [5.854, 10.418, 4.641], [0.8, 7.304, 1.591], [9.944, 8.388, 4.878], [4.617, 7.777, 5.155], [10.753, 3.33, 2.482], [3.058, 3.372, 6.644], [6.628, 5.797, 3.986], [5.187, 8.137, 8.039], [8.209, 2.47, 1.365], [2.29, 0.857, 11.033], [10.815, 0.912, 3.959]]}}, "structure_relaxed_by_dft": {"cubic_cell_side_angstrom": 11.297, "positions_angstrom": {"Al": [[8.335, 1.553, 9.804], [1.578, 6.232, 6.187], [7.696, 8.353, 3.799], [9.874, 6.052, 3.462], [3.442, 10.855, 8.274], [1.094, 9.261, 6.736], [6.23, 3.206, 5.702]], "B": [[2.332, 6.702, 3.719], [8.306, 4.414, 8.905], [9.825, 10.615, 10.587], [4.475, 3.478, 9.119], [8.085, 1.75, 3.987], [0.661, 5.984, 10.502]], "O": [[6.2, 2.701, 7.356], [5.269, 2.402, 9.552], [1.441, 11.201, 0.731], [9.271, 1.067, 4.159], [4.812, 7.327, 6.71], [4.673, 9.437, 5.124], [0.137, 9.448, 8.25], [6.067, 7.336, 4.409], [7.407, 2.19, 5.052], [0.518, 4.022, 1.447], [10.755, 6.648, 2.109], [10.209, 6.822, 5.003], [1.996, 7.839, 6.66], [6.717, 8.747, 7.794], [9.275, 5.18, 8.143], [2.986, 3.847, 0.834], [0.182, 5.904, 7.308], [1.398, 2.218, 10.846], [2.121, 10.819, 6.906], [0.265, 2.291, 3.452], [8.052, 6.498, 3.466], [9.667, 9.281, 9.968], [7.852, 4.077, 1.214], [3.542, 7.085, 4.307], [6.105, 5.787, 0.182], [11.064, 9.281, 5.615], [3.924, 2.452, 2.927], [2.72, 0.785, 4.635], [6.51, 4.848, 5.25], [5.417, 7.137, 9.301], [10.855, 6.361, 9.704], [7.738, 1.633, 0.107], [4.158, 9.306, 8.391], [2.655, 4.862, 6.4], [3.645, 1.317, 0.557], [11.258, 11.043, 2.946], [8.335, 8.535, 5.626], [1.379, 6.122, 4.453], [4.3, 2.812, 5.502], [2.653, 0.173, 9.659], [5.896, 5.191, 2.719], [1.096, 6.896, 0.063], [7.177, 5.126, 9.167], [0.209, 0.601, 5.427], [5.454, 3.285, 0.975], [1.159, 4.741, 10.325], [4.608, 4.71, 9.615], [6.725, 9.766, 3.511], [7.041, 0.824, 8.791], [6.87, 10.667, 5.994], [9.691, 7.628, 8.029], [9.606, 0.367, 9.808], [2.178, 6.966, 2.392], [7.551, 1.943, 2.736], [10.192, 10.577, 0.579], [8.607, 3.166, 9.186], [9.377, 8.8, 3.46], [1.917, 2.241, 6.579], [3.596, 3.186, 8.146], [4.746, 0.664, 7.751], [0.698, 8.93, 1.647], [5.266, 0.605, 4.307], [9.834, 2.414, 1.517], [9.929, 4.335, 3.379], [9.014, 9.956, 7.632]], "P": [[5.823, 1.58, 8.323], [9.992, 9.126, 8.486], [10.385, 6.192, 8.259]], "Si": [[1.713, 0.798, 5.903], [4.035, 1.628, 4.279], [5.853, 5.714, 9.887], [6.332, 4.606, 1.269], [4.011, 2.691, 1.319], [7.671, 9.508, 6.772], [1.498, 3.683, 0.221], [0.236, 10.44, 1.485], [5.886, 10.459, 4.677], [0.798, 7.332, 1.61], [9.966, 8.397, 4.905], [4.641, 7.809, 5.176], [10.776, 3.335, 2.476], [3.061, 3.379, 6.653], [6.641, 5.821, 3.997], [5.206, 8.157, 8.064], [8.222, 2.467, 1.358], [2.287, 0.854, 11.05], [10.851, 0.917, 3.961]]}}, "run_times": ["melt and quench on the learned potential PET-MAD-S 1.6 (with VASP's single points, to correct its pressure), 6 runs (99 to 100 atoms): 3,733 to 8,906 s each on 4 vCPUs (AMD EPYC, Intel Xeon).", "r²SCAN+rVV10 relaxation in VASP, 6 runs (99 to 100 atoms): 258 to 942 s each on 16 vCPUs (AMD EPYC, Intel Xeon).", "r²SCAN response to a field in VASP, 4 runs (99 to 100 atoms): 1,187 to 1,846 s each on 16 vCPUs (AMD EPYC).", "r²SCAN+rVV10 force constants in VASP, 4 runs (99 to 100 atoms): 414 to 588 s each on 16 vCPUs (AMD EPYC, Intel Xeon).", "r²SCAN+rVV10 elastic constants in VASP, 6 runs (99 to 100 atoms): 768 to 1,219 s each on 16 vCPUs (AMD EPYC, Intel Xeon).", "HSE06 levels in VASP, 4 runs (99 to 100 atoms): 109 to 278 s each on 16 vCPUs (AMD EPYC).", "r²SCAN optical spectrum in VASP, 4 runs (99 to 100 atoms): 405 to 687 s each on 16 vCPUs (AMD EPYC).", "r²SCAN response to a field in VASP (again, by damped steps, as the Born charges had missed their sum rule), 2 runs (99 to 100 atoms): 1,126 to 2,744 s each on 16 vCPUs (AMD EPYC, Intel Xeon)."]}